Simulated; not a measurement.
{"formula": "SrRh5As2", "space_group": "Immm", "property": "surface energy and work function", "of": {"face": "(0 1 1)", "terminations": ["Sr, with Rh at 0.89 Å beneath it as cut", "Rh, with As at 0.57 Å beneath it as cut"]}, "method": {"name": "r²SCAN on a slab", "program": "dft", "known_error": "In our r²SCAN tests, work functions were 0.2 eV too low on average and up to 0.7 (37 faces of 16 crystals), and five elements' mean surface energies within 21% of measurement; compounds' are untested."}, "notes": ["The surface stress is rough: in our test on one face of a metal, it went from 0.8 to 1.9 N/m with the mesh and the thickness.", "The cut breaks 8.4 Rh–As (2.39 Å), 8.4 Rh–Rh (2.88 Å) and 8.4 Sr–As (3.19 Å) bonds per nm², for the two new faces together.", "The slab's two sides differ, so its energy and stress are their means, and any pair of numbers is in the order of the terminations.", "The slab is bare and stoichiometric. A learned potential (PET-OMat) chose its cut and starting positions, from which r²SCAN relaxed it, with its middle held. A reconstruction may have been missed, and no other thickness was tried."], "structure": {"cell": {"a": 3.958, "b": 7.006, "c": 9.711}, "sites": [["Sr", "2a", 0, 0, 0], ["Rh", "2d", 0.5, 0, 0.5], ["Rh", "8l", 0, 0.1932, 0.3499], ["As", "4j", 0.5, 0, 0.2576]], "relaxed_in": "r²SCAN", "starting_structure": "a calculated one from the Alexandria database", "slab": {"atoms": 24, "thickness_A": 17.0, "surface_cell": {"a": 3.96, "b": 6.31, "gamma": 71.7}}}, "values": {"mean_surface_energy_J_per_m2": 1.6, "work_function_eV": [2.6, 4.45], "mean_tensile_surface_stress_averaged_over_directions_N_per_m": 1.7, "outer_atoms_move_out_from_slab_middle_A": [{"Sr": -0.28}, {"Rh": -0.24}]}, "ground_state": {"method": "r²SCAN", "program": "dft", "energy_above_hull_meV_per_atom": 28, "magnetic_order": "none"}, "notes_on_the_results": {"notes": ["Another cut of this face gives 1.54 J/m²."]}, "run_times": {"this_property": ["The learned potential PET-OMat, first guess at the structure, which DFT may not use (8 atoms): 10 s on 4 vCPUs (AMD EPYC).", "The learned potential PET-OMat, screening and relaxations of candidate slabs, 3 runs (at most 112 atoms): from 29 s (1 face) to 4.3 min (14 faces) on 16 vCPUs (AMD EPYC), summing to 5.9 min.", "r²SCAN relaxation in a fixed cell, 4 runs (cell with vacuum): from 75 s (24 atoms, 60 k-points, 6 steps) to 1.7 min (48 atoms, 30 k-points, 6 steps) on 16 vCPUs, summing to 6.1 min.", "r²SCAN single point, 8 runs: from 29 s (8 atoms, 1,664 k-points) to 2.6 min (48 atoms, 63 k-points, cell with vacuum) on 16 vCPUs (Intel Xeon), summing to 12 min.", "Together these used 6.3 vCPU-hours.", "These runs were for 4 cuts of its faces together."]}}